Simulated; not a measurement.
{"material": "amorphous Zr₅₉Ta₃₄Ni₇", "nominal_atomic_percent": {"Ni": 7.0, "Ta": 34.0, "Zr": 59.0}, "how_its_cells_were_made": "The learned potential PET-MAD-S 1.6 cooled 6 melts of about 100 atoms (starting temperature 2300 to 2400 K) at 18 to 55 K/ps, with its pressure corrected to DFT's, to 45% of their starting temperature, and then to 300 K in a few ps. VASP, in r²SCAN at one k-point, without spin, then relaxed each glass's atoms and volume at 0 K. So fast a quench leaves more disorder than a real glass has, and the composition may really crystallise or unmix.", "cell": "Number 6 of 6. One cell's values scatter about the glass's.", "atoms_in_the_cell": {"Ni": 7, "Ta": 34, "Zr": 59}, "structure": {"method": "A learned potential's quench, relaxed in r²SCAN by VASP.", "cubic_cell_side_angstrom": 12.737, "positions_angstrom": {"Ni": [[10.75, 7.58, 3.94], [11.52, 9.07, 12.01], [0.85, 7.54, 11.94], [12.53, 11.33, 11.06], [8.7, 11.45, 11.84], [0.34, 5.27, 2.32], [4.44, 3.49, 2.45]], "Ta": [[3.76, 8.17, 3.71], [12.73, 3.2, 3.84], [2.75, 11.49, 7.96], [5.65, 8.72, 1.51], [7.62, 11.29, 8.8], [0.91, 6.53, 8.13], [6.53, 4.86, 9.56], [4.08, 0.59, 2.38], [1.34, 8.76, 6.52], [7.21, 11.37, 5.8], [3.13, 1.79, 8.02], [7.88, 4.37, 4.69], [5.24, 2.52, 9.8], [9.28, 8.16, 12.46], [8.87, 9.24, 4.65], [11.23, 5.15, 7.93], [10.31, 5.11, 3.32], [4.73, 11.35, 0.01], [4.91, 10.53, 9.74], [1.63, 0.67, 3.45], [1.31, 0.79, 6.41], [6.88, 6.7, 12.35], [10.66, 3.68, 5.62], [12.72, 11.3, 2.78], [2.38, 10.74, 10.93], [9.46, 5.44, 12.62], [11.31, 3.69, 1.19], [9.35, 6.44, 5.85], [1.77, 10.94, 5.07], [3.04, 8.7, 8.72], [12.02, 1.18, 2.01], [8.71, 4.11, 7.59], [3.74, 0.27, 10.49], [10.75, 9.39, 2.26]], "Zr": [[10.02, 9.82, 9.94], [12.34, 1.84, 11.89], [2.98, 10.56, 2.24], [11.03, 8.15, 7.6], [3.2, 2.62, 4.79], [5.52, 0.14, 7.92], [6.41, 7.86, 4.44], [9.48, 11.91, 3.44], [4.15, 8.45, 11.91], [2.56, 6.41, 10.48], [0.91, 0.43, 9.66], [6.22, 1.92, 3.84], [8.56, 1.44, 5.93], [8.41, 7.01, 2.39], [8.11, 10.08, 1.57], [0.76, 9.67, 0.52], [3.42, 6.89, 6.38], [8.73, 6.66, 9.57], [0.4, 9.06, 9.8], [4.12, 12.64, 5.33], [11.7, 6.91, 1.14], [5.73, 10.79, 3.42], [4.65, 4.86, 12.03], [1.06, 3.89, 6.49], [2.33, 5.43, 3.8], [10.89, 11.6, 0.34], [1.99, 3.07, 1.52], [12.39, 6.23, 5.31], [12.57, 11.18, 7.75], [5.04, 4.95, 4.81], [10.27, 3.63, 10.36], [2.6, 2.89, 11.07], [9.76, 11.54, 7.07], [11.43, 6.73, 10.51], [11.72, 0.5, 5.01], [7.01, 9.59, 11.35], [5.6, 7.55, 9.46], [7.9, 8.87, 7.45], [3.7, 4.69, 8.33], [7.46, 3.44, 11.66], [5.28, 5.92, 2.06], [6.77, 0.12, 11.05], [6.53, 6.13, 7.02], [5.88, 2.96, 6.85], [0.85, 8.41, 3.38], [9.42, 1.61, 0.09], [0.39, 4.83, 12.0], [10.32, 0.07, 10.14], [9.58, 2.21, 3.23], [4.76, 9.74, 6.47], [7.11, 0.16, 1.48], [5.05, 1.95, 0.23], [11.15, 1.89, 7.85], [0.64, 3.6, 9.22], [8.06, 1.68, 8.91], [11.62, 9.9, 5.18], [1.82, 0.06, 0.36], [7.63, 3.94, 1.74], [2.44, 6.77, 1.14]]}}, "density": {"method": "The volume that VASP's r²SCAN gave after the learned potential's quench.", "known_error": "Against 31 measured amorphous metals it was 3% high on average, and its root-mean-square error in a change was 9%.", "g_per_cm3": 9.6}, "resistivity": {"method": "Calculated by the Kubo–Greenwood formula, in r²SCAN without spin, by our plane-wave PAW DFT code, at 500 eV on a shifted 3×3×3 mesh. The formula's delta function is broadened to a half-width of 0.1 eV at 1/e of its height. The conductivity is averaged over the axes. The structure is VASP's relaxed one, with no thermal motion, so the temperature enters only by the Fermi function. Spin–orbit coupling, localisation beyond the cell, and a real sample's impurities, voids and surfaces are left out.", "known_error": "It narrowly missed our bar on 93 measured amorphous metals with under 40% of Mn, Fe and Co. It was about 10% low on average, and the root-mean-square error of the logarithm was 26% (32% among films), against 53% for one constant. By a split made afterwards, the 71 that are based on transition metals give 21% against 28%, with 83% of clearly different pairs in the right order, where our bar is 85%. All ten that measure over 300 µΩ cm came out at 0.4 to 0.7 of that. Only one of the 93 held nitrogen, and none was a boride or phosphide of an early transition metal.", "cautions": ["Some of these results are doubtful; see the notes after them."], "at_300_k_microohm_cm": 141.0, "at_other_broadenings_microohm_cm": {"0.05 eV": 144.0, "0.2 eV": 137.0, "0.4 eV": 135.0}, "notes_on_the_results": {"cautions": ["In this cell, the program found no broadening at which the conductivity is level at 300 K.", "Among the checked alloys that were calculated at 100 to 200 µΩ cm, one constant did as well as this method (22%), so a small difference from another such alloy may not be real."]}}, "density_of_states": {"method": "Our sums over the same levels, in r²SCAN without spin, by our plane-wave PAW DFT code, each broadened by exp(−x²/s²) with s = 0.15 eV, and counting both spins.", "known_error": "It wasn't checked against measurements. A measured Sommerfeld coefficient is larger than the bare one, by the electrons' coupling to vibrations and spins.", "at_the_fermi_level_per_ev_and_atom": 1.1}, "run_times": ["r²SCAN ground state and Kubo–Greenwood sums in our DFT code (100 atoms): 424 s on 16 vCPUs (AMD EPYC)."]}